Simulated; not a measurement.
{"formula": "Cu2ZrF8", "space_group": "I222", "property": "dielectric response", "method": {"name": "r²SCAN finite displacements for the vibrations and the Born charges, by forces and Berry phases, and HSE06 perturbation theory for the electronic permittivity, at 0 K, in its magnetic order", "program": "dft", "known_error": "In our tests of this method on magnetic insulators in which HSE06 gave a value, most of them with a U, the electronic permittivity was typically 5% from the measured one (12 crystals, whose mean errors reached 10%), and the static one typically 7% (15, many measured at room temperature, whose mean errors reached 21%)."}, "notes": ["Perturbation theory here doesn't take r²SCAN with spin, so the electronic permittivity is HSE06's, on the same structure.", "The indices and the reflectance, at normal incidence, hold well below the gap and above the vibrations, and the polarisability is by Clausius and Mossotti's relation. A single permittivity is a mean over directions, and the single index and the reflectance follow from the mean electronic permittivity. The principal indices are listed lowest first, and the birefringence is their spread.", "Tensors have x along a and y in the plane of a and b, and a Born tensor is that of the atom at its site's listed position, with a row for each direction of the field. An element's sites are numbered in the structure's order.", "The listed frequencies are harmonic, at Γ and transverse, with each degenerate set given once. Stability away from Γ wasn't calculated.", "The static permittivity is for a cell that keeps its shape, so it leaves out any part from a piezoelectric strain.", "The remaining notes are on the crystal's structure and ground state.", "r²SCAN can choose the wrong magnetic order, or give one to a crystal that really has none."], "caution": "The crystal's structure or ground state is in some doubt; see the notes after the results.", "structure": {"cell": {"a": 5.18, "b": 5.412, "c": 9.886}, "sites": [["Cu", "4i", 0, 0, 0.268], ["Zr", "2b", 0.5, 0, 0], ["F", "8k", 0.1699, 0.1974, 0.6022], ["F", "8k", 0.2202, 0.1417, 0.8642]], "relaxed_in": "r²SCAN", "starting_structure": "a calculated one from the Alexandria database"}, "values": {"static_permittivity": 7.24, "electronic_permittivity": 2.41, "ionic_permittivity": 4.83, "refractive_index": 1.55, "principal_refractive_indices": [1.519, 1.548, 1.585], "birefringence": 0.065, "reflectance_below_the_gap": 0.047, "electronic_polarisability_Å3_per_formula_unit": 10.6, "static_permittivity_tensor": [[6.38, 0, 0], [0, 8.19, 0], [0, 0, 7.14]], "electronic_permittivity_tensor": [[2.31, 0, 0], [0, 2.4, 0], [0, 0, 2.51]], "born_charges_e": [{"site": "Cu", "mean": 2.16, "tensor": [[1.98, -0.29, 0], [-0.34, 2.08, 0], [0, 0, 2.41]]}, {"site": "Zr", "mean": 4.99, "tensor": [[4.49, 0, 0], [0, 5.03, 0], [0, 0, 5.45]]}, {"site": "F1", "mean": -1.14, "tensor": [[-0.76, 0.07, -0.07], [0.09, -1.47, 0.67], [-0.09, 0.69, -1.2]]}, {"site": "F2", "mean": -1.18, "tensor": [[-1.36, 0.03, -0.75], [-0.01, -0.83, 0.14], [-0.73, 0.14, -1.37]]}], "infrared_active_frequencies_cm-1": [98, 113, 117, 123, 154, 184, 190, 219, 250, 256, 264, 310, 322, 327, 367, 370, 373, 422, 426, 457, 483, 490, 545], "permittivity_that_each_adds": [0.15, 1.02, 0.42, 0.05, 0.31, 0.05, 0.18, 0.0, 0.15, 0.43, 0.12, 0.0, 0.05, 0.3, 0.15, 0.33, 0.08, 0.18, 0.03, 0.55, 0.18, 0.11, 0.0], "other_optical_frequencies_cm-1": [58, 247, 250, 315, 353, 474, 586], "highest_polar_longitudinal_frequency_cm-1": 620}, "ground_state": {"method": "r²SCAN", "program": "dft", "energy_above_hull_meV_per_atom": 38, "magnetic_order": "antiferromagnetic"}, "notes_on_the_results": {"notes": ["Of the 4.83 that the ions add to the mean permittivity, 1.02 comes from the vibration at 113 cm⁻¹ (kinetic energy 81% Cu and 18% F), 0.55 from that at 457 cm⁻¹ (74% F and 26% Cu) and 0.43 from that at 256 cm⁻¹ (51% F and 47% Zr). The lowest vibration that adds 0.1 or more is at 98 cm⁻¹ (65% F and 35% Cu), and adds 0.15. The polar vibrations' mean frequency, weighted by what each adds and taken over inverse squares, is 167 cm⁻¹.", "The lowest optical vibration's kinetic energy is 66% F and 34% Cu, and the highest one's 100% F.", "For comparison, the crystal was relaxed again and calculated wholly in PBEsol, with a U of 7 eV on Cu. Its volume there is 0.9% smaller. Its gap on the k-mesh is then 3.41 eV. That gives a mean electronic permittivity of 2.73 and a static one of 8.55, with the lowest vibration at 69 cm⁻¹. That relaxation, and any run in PBEsol with phonons or Berry phases, count in this record's times, but not in its values.", "The remaining notes are on the crystal's structure and ground state.", "Without a U, the gap in r²SCAN of a compound with moments on an open d shell can be several times too narrow."]}, "run_times": {"this_property": ["r²SCAN finite-difference Γ-point phonons with their ground state (22 atoms, 72 k-points, spin-polarised): 20 min on 16 vCPUs (Intel Xeon).", "r²SCAN single point with Berry-phase polarisation, 18 runs (22 atoms, 108 k-points, spin-polarised): 19 to 76 s each on 16 vCPUs, summing to 14 min.", "HSE06 single point (22 atoms, 18 k-points, spin-polarised): 98 s on 16 vCPUs (Intel Xeon).", "HSE06 DFPT permittivity and Born charges with their ground state (22 atoms, 18 k-points, further k-points of its own for the field's response, spin-polarised): 5.9 min on 32 vCPUs (Intel Xeon).", "PBEsol+U single point, 4 runs (22 atoms, spin-polarised): from 14 s (18 k-points, light settings) to 25 s (36 k-points) on 4 vCPUs (Intel Xeon), summing to 78 s.", "PBEsol+U single point (22 atoms, 144 k-points, spin-polarised): 12 s on 16 vCPUs (AMD EPYC).", "PBEsol+U search for the lowest filling of the orbitals, 2 runs (22 atoms, 8 k-points, spin-polarised, light settings): 8 to 44 s each on 4 vCPUs (Intel Xeon).", "PBEsol+U relaxation (22 atoms, 36 k-points, spin-polarised, 7 steps): 24 s on 16 vCPUs (Intel Xeon).", "PBEsol+U single point with band energies, 2 runs (22 atoms, 144 k-points, spin-polarised): 15 s (bands at 18 k-points) and 62 s (bands at 74 k-points) on 16 vCPUs.", "PBEsol+U DFPT Γ-point phonons, permittivity and Born charges with their ground state (22 atoms, 36 k-points, further k-points of its own for the field's response, spin-polarised): 3.0 min on 16 vCPUs (Intel Xeon).", "Together these used 14 vCPU-hours."]}}